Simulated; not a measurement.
{"formula": "InAl3Te4", "space_group": "P6_3mc", "property": "refractive index and optical absorption", "method": {"name": "r²SCAN+rVV10 by independent particles, moved to HSE06's gap, without excitons, local fields, phonons or spin–orbit coupling", "program": "dft", "known_error": "In our tests on 54 crystals with direct gaps over 1.2 eV, it missed the refractive index measured below the gap by 3% on average, while Abbe numbers were about a quarter too high, and absorption near the edge was often only half the measured."}, "notes": ["Local fields would lower the index and the absorption most for light polarised perpendicular to its layers. In our tests on four layered semiconductors, that index less the one within the layers was 0.2 to 0.6 too high, so a large birefringence may be half the real one, and a small one many times too small or of the wrong sign. If p, d or f levels of Te form a band edge, spin–orbit coupling mixes them, which can shrink the spread between polarisations.", "The onsets share the error of HSE06's gap. In our tests on 150 semiconductors to which it gave 1 to 4 eV, HSE06 missed the measured gap by 0.3 eV on average, and was up to about 1 eV too narrow in ionic ones.", "The remaining notes are on the crystal's structure and ground state.", "Without spin–orbit coupling, a narrow gap in r²SCAN+rVV10 of a compound of Sb, Te, Hg or Tl can be too wide as well as too narrow."], "caution": "Some of these results are doubtful; see the notes after them.", "values": {"refractive_index_at_long_wavelengths": 2.8, "electronic_permittivity": 7.83, "refractive_index_at_589_nm": 3.14, "refractive_index_at_589_nm_by_polarisation": {"across c": 3.16, "along c": 3.1}, "birefringence_at_long_wavelengths": 0.107, "birefringence_at_589_nm": 0.058, "abbe_number": null, "onset_of_direct_absorption_at_1_per_μm_eV": 2.49, "onset_above_band_gap_eV": 1.1, "onset_of_direct_absorption_at_10_per_μm_eV": 2.9, "direct_absorption_at_589_nm_per_μm": 0.39, "efficiency_of_an_ideal_solar_cell_0.5_μm_thick_by_direct_absorption_percent": 8.8}, "structure": {"cell": {"a": 4.131, "c": 34.981}, "sites": [["In", "2a", 0, 0, 0], ["Al", "2a", 0, 0, 0.0758], ["Al", "2b", "1/3", "2/3", 0.2494], ["Al", "2b", "1/3", "2/3", 0.3227], ["Te", "2a", 0, 0, 0.2138], ["Te", "2a", 0, 0, 0.3581], ["Te", "2b", "1/3", "2/3", 0.1113], ["Te", "2b", "1/3", "2/3", 0.9576]], "relaxed_in": "r²SCAN+rVV10", "starting_structure": "a calculated one, made by putting other elements into a structure from the Materials Project or the Crystallography Open Database and relaxing it with the learned potential PET-OMat"}, "ground_state": {"method": "r²SCAN+rVV10", "program": "dft", "energy_above_hull_meV_per_atom": 15, "magnetic_order": "none"}, "notes_on_the_results": {"notes": ["Every transition is moved up by 0.25 eV, which makes the least direct gap 2.00 eV, as in HSE06. The band gap in HSE06 is 1.39 eV, and without phonons nothing is absorbed between the two.", "The transition across r²SCAN+rVV10's least direct gap, at Γ, is allowed: its Kane energy 2|p|²/m is 2.03 eV, as a mean over polarisations (0.00 across c and 6.1 along c).", "Direct absorption that is under 1 per μm, but can still matter in a thick piece, begins at the least direct gap of 2.00 eV.", "Some polarisation reaches 1 per μm at 2.07 eV, and at 2.60 eV all of them do, a spread of 0.53 eV. By axis, it is first reached at 2.60 eV across c and 2.07 eV along c.", "Up to 9 eV, the mean ε₂, smoothed by 0.1 eV, has a peak of 18 at 4.6 eV.", "Light of 589 nm lies above the direct gap, so the index there is the real part of a complex one, which we haven't tested and which can change fast with the wavelength. The mean index rises by 0.3507 from 656 to 486 nm, for an Abbe number of 6.1, which doesn't count, since the crystal absorbs at or near those wavelengths.", "Sunlight (AM1.5G) offers 33.4 mA/cm² above the band gap of 1.39 eV, of which a film 500 nm thick on a mirror, with no reflection at its front, absorbs 9.0 by direct transitions. With only the radiative loss of a perfect absorber with that gap, a film's efficiency would be 8.8%. With so indirect a gap a real film also absorbs with a phonon's help, as silicon does, and could be far more efficient.", "Spin–orbit coupling, which is left out, narrows the least direct gap by 0.11 eV, and may move the onsets by as much."]}, "run_times": {"this_property": ["HSE06 single point with band energies (16 atoms, 49 k-points, bands at 5 k-points): 1.8 min on 16 vCPUs (Intel Xeon).", "r²SCAN+rVV10 single point with independent-particle optics (16 atoms, 49 k-points, 176 bands, k·p interpolation between the k-points): 84 s on 4 vCPUs (AMD EPYC).", "r²SCAN+rVV10 single point with independent-particle optics (16 atoms, 49 k-points, 1 k-point for the optics, 32 empty bands): 58 s on 4 vCPUs (AMD EPYC).", "Together these used 38 vCPU-minutes."]}}